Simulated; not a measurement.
{"formula": "Zr5VRu4", "space_group": "P4/mmm", "property": "Bader charges", "method": {"name": "r²SCAN, with Bader's analysis of the density", "program": "our DFT code", "known_error": "In our tests on over 100 crystals, our DFT code's and VASP's mean charges of an element differed by 0.01 e in the median, and by about 0.3 e at most, in perchlorates, where our DFT code's match a calculation with all the electrons."}, "notes": ["Sites are numbered by element in the order of the structure's list, and are given only where an element's atoms differ by 0.05 e or more.", "A Bader charge is not an oxidation state: in a salt it's usually smaller, and in an alloy it also counts how the atoms share the space.", "Our own script averages the atoms' charges, and gives any maximum of the density on a bond between two like atoms of a non-metal or metalloid to those atoms.", "Electrons between the atoms, as in an electride, count as an atom's unless the density has a maximum there.", "The remaining notes are on the crystal's structure and ground state.", "r²SCAN can give a metal moments that are too large, or that the real one lacks, and can choose the wrong order."], "values": {"mean_charges_e": {"Zr": 1.42, "V": -0.57, "Ru": -1.63}, "charges_of_unlike_sites_e": {"Zr1": 1.55, "Zr2": 1.56, "Zr3": 1.21, "Ru1": -1.57, "Ru2": -1.68}, "mean_basin_volumes_Å3": {"Zr": 13.9, "V": 18.9, "Ru": 22.1}}, "structure": {"cell": {"a": 3.278, "c": 16.468}, "sites": [["Zr", "1a", 0, 0, 0], ["Zr", "2g", 0, 0, 0.1971], ["Zr", "2g", 0, 0, 0.3938], ["V", "1d", 0.5, 0.5, 0.5], ["Ru", "2h", 0.5, 0.5, 0.0989], ["Ru", "2h", 0.5, 0.5, 0.2964]], "relaxed_in": "r²SCAN", "starting_structure": "a calculated one from the Alexandria database"}, "ground_state": {"method": "r²SCAN", "program": "our DFT code", "energy_above_hull_meV_per_atom": 0, "magnetic_order": "antiferromagnetic"}, "run_times": {"this_property": ["Our DFT code, r²SCAN single point with Bader charges (20 atoms, 512 k-points, spin-polarised): 1.7 min on 16 vCPUs (Intel Xeon)."]}}